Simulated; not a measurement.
{"film": "amorphous GeO₂", "guest": "K", "method": "Plane-wave PAW DFT in our DFT code, at Γ, in fixed periodic cells with one added atom of the guest. Many starts were proposed by a learned potential, and r²SCAN found every structure here, with a cutoff of 330 eV, coarse grids and a held total spin. Energies are single points at those structures, with a free spin and the program's search for lower electronic states, in r²SCAN, r²SCAN+rVV10 and PBEsol at 570 eV, and in HSE06 and DD-PBE0 at 510 eV. (The cutoffs are smooth, and the program's warnings quote their upper ends, 10% higher.) Another method may prefer another site, spin or path than r²SCAN's. DD-PBE0 is PBE0 with 1/ε∞ of exact exchange, here 0.4. A full shell with a wide gap was tested for a magnetic state only in r²SCAN. There is no spin–orbit coupling, and no thermal or zero-point term. A cell's highest filled and lowest empty Kohn–Sham levels are given where they lie at the guest, shifted for its images, which can put them outside the gap.", "cells": "The film is modelled by 6 periodic cells, with no surface, which were chosen from 11 for a low energy and a wide gap. First the learned potential PET-MAD-S 1.6 quenched them from the melt at a median rate of about 60 K/ps, with springs to keep hot anions from pairing. r²SCAN, in an earlier build of our DFT code, then aged each by keeping whichever of over 100 local disturbances lowered it, and r²SCAN+rVV10 relaxed it to zero stress. This record uses 2 of them.", "check_against_measurements": "We found no measured energy of solution or charge level to check these against. Ten ions' bonds in silica, two silicate glasses and As₂Se₃ were a mean of 3.7% from those in X-ray absorption, and mostly too long, which missed our mark of 3%. The measured ions have compensating charges nearby, which these lack, and six are in a glass of another composition.", "known_errors": "Cells scatter by a median 0.14 eV, and in 10 trials another seed's first search moved the stablest energy by a mean of 0.15 eV (each about 6% of a typical one), and at worst by 0.65 eV. In cells four times as large, 9 energies at charge +1 moved by a mean of 0.02 eV (about 1%), 16 at +2 by 0.10 eV (2%), and 10 at higher charges by 0.25 eV (5%), and at worst by 0.53 eV. About a tenth of charged sites have a potential that is centred away from the guest, and can be further off. VASP's r²SCAN, at the same structures, differed from 21 energies of solution by a mean of 0.04 eV (1.5%). A search twice as hard found a site over 0.1 eV lower for 16 of 81 charges, and ended that much higher for 3. Real films have rarer and deeper sites, and other defects, than a few small cells do, and their density may differ.", "film_alone": {"atoms_in_a_cell": {"Ge": 36, "O": 72}, "density_g_per_cm3": 3.45, "r²SCAN_permittivity_at_Γ_as_a_median_of_three_cells": {"static": 5.12, "optical": 2.5}, "gap_at_Γ_eV": {"r²SCAN": 4.08, "r²SCAN+rVV10": 4.04, "PBEsol": 3.39, "HSE06": 5.33, "DD-PBE0": 7.73}}, "definitions": "An energy of solution is that of moving one atom from its own crystal (bcc K, relaxed in each semilocal method on a dense mesh), or from the vacuum, to the lowest site found in a cell. Any electrons go to or from the middle of that method's gap. A real contact sets another Fermi level, and each eV higher adds the charge × 1 eV, so a negative energy needn't mean that the metal dissolves. A charge is the whole cell's, and needn't be the guest's oxidation state. Its images are corrected by Kumagai and Oba's scheme. Charges from 0 to +1 were tried. A learned potential relaxed over 100 starts in a cell, in its voids and its bonds, and at each charge r²SCAN relaxed the lowest few and some others. The guest replaces no atom, so a slow reaction with the film could end lower. A charge has values only if r²SCAN leaves no loose electron, hole or spin in the film in at least half of the cells, though the film's own bonds may take up or give a pair of electrons. A level under 0 or over the gap lies in a band. Two of the film's atoms count as bonded up to 0.33 Å over their covalent radii's sum, unless both are Si, Ge, B or P and they share two or more N, O or C neighbours. A bond is listed as broken or made only if their distance also changes by over 0.5 Å, and a metal's contacts with metals, Si or Ge aren't listed.", "stablest_charge_at_mid-gap": {"r²SCAN": "+1", "r²SCAN+rVV10": "+1", "PBEsol": "+1", "HSE06": "+1", "DD-PBE0": "+1"}, "its_mean_energy_of_solution_eV": {"from_its_crystal": {"r²SCAN": -3.96, "r²SCAN+rVV10": -4.11, "PBEsol": -3.71}, "from_the_free_atom": {"r²SCAN": -4.8, "r²SCAN+rVV10": -5.03, "PBEsol": -4.64, "HSE06": -4.8, "DD-PBE0": -5.05}}, "references'_moments_μB": {"the_free_atom": 1.0}, "methods_agree_on": {"the_sign_from_its_crystal": true, "the_sign_from_the_free_atom": true}, "by_charge": {"+1": {"mean_from_its_crystal_eV": {"r²SCAN": -3.96, "r²SCAN+rVV10": -4.11, "PBEsol": -3.71}, "mean_from_the_free_atom_eV": {"r²SCAN": -4.8, "r²SCAN+rVV10": -5.03, "PBEsol": -4.64, "HSE06": -4.8, "DD-PBE0": -5.05}, "r²SCAN_lowest_sites": {"cell 1": {"from_its_crystal_eV": -4.02, "charge_correction_in_that_eV": 0.36, "film's_bonds_changed": "none", "neighbours_Å": "O 2.94, O 2.98, O 3.02, O 3.02, O 3.02, O 3.18", "guest's_Bader_charge_e": 0.93, "cell's_moment_μB": 0, "atoms_within_3.6_Å_of_the_guest_xyz": "O -1.71 -0.66 -2.30; O 1.69 2.23 1.01; O -0.93 2.41 1.56; O -2.79 -0.87 0.73; O 0.51 -0.80 2.87; O -1.78 2.00 -1.71; O 3.21 -0.89 -0.42; O -1.51 -3.16 -0.40"}, "cell 2": {"from_its_crystal_eV": -3.89, "charge_correction_in_that_eV": 0.36, "film's_bonds_changed": "none", "neighbours_Å": "O 2.82, O 2.88, O 2.99, O 3.02, O 3.21, O 3.27", "guest's_Bader_charge_e": 0.93, "cell's_moment_μB": 0, "atoms_within_3.6_Å_of_the_guest_xyz": "O 1.54 1.48 -1.84; O -1.45 1.71 1.81; O 0.74 -2.21 -1.87; O -0.46 -0.56 2.93; O 1.81 1.00 2.46; O 1.50 2.86 0.52; O 3.06 -1.13 -1.09"}}}}, "charges_with_no_value": {"0": "In r²SCAN an electron lies in the film, away from the guest, in most or all of the cells."}, "run_times": ["the guest's starting places, by geometry alone, 2 runs: 10 s each on 4 vCPUs (AMD EPYC).", "relaxations with a learned potential, and not DFT, 8 runs (109 atoms): 3 to 23 s each on one shared H100.", "relaxations at each charge, in r²SCAN at the searches' cutoff, in our DFT code, 2 runs (109 atoms): 407 to 417 s each on 8 vCPUs (AMD EPYC).", "single points in r²SCAN, then r²SCAN+rVV10, then PBEsol, with the search for lower states, in our DFT code, 4 runs (108 to 109 atoms): 54 to 170 s each on 8 vCPUs (AMD EPYC, Intel Xeon).", "single points in HSE06, then DD-PBE0, with the search for lower states, in our DFT code, 2 runs (108 atoms): 15 s each on one H200.", "single points in HSE06, then DD-PBE0, with the search for lower states, in our DFT code, 2 runs (109 atoms): 319 to 488 s each on 16 vCPUs (Intel Xeon).", "relaxations of the film with the guest taken out, in r²SCAN at the searches' cutoff, in our DFT code, 2 runs (108 atoms): 61 to 347 s each on 4 vCPUs (Intel Xeon).", "the free atom in r²SCAN, in our DFT code (1 atoms): 40 s on 8 vCPUs (AMD EPYC).", "the free atom in r²SCAN+rVV10, in our DFT code (1 atoms): 37 s on 8 vCPUs (AMD EPYC).", "the free atom in PBEsol, in our DFT code (1 atoms): 19 s on 8 vCPUs (AMD EPYC).", "the free atom in HSE06, in our DFT code (1 atoms): 25 s on 8 vCPUs (AMD EPYC).", "the free atom in DD-PBE0, in our DFT code (1 atoms): 52 s on 8 vCPUs (AMD EPYC).", "the guest's own crystal, relaxed in r²SCAN, in our DFT code (1 atoms): 12 s on 8 vCPUs (AMD EPYC).", "the guest's own crystal, relaxed in r²SCAN+rVV10, in our DFT code (1 atoms): 15 s on 8 vCPUs (AMD EPYC).", "the guest's own crystal, relaxed in PBEsol, in our DFT code (1 atoms): 11 s on 8 vCPUs (AMD EPYC)."]}